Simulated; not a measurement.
{"formula": "Cu3Mg(OH)6Cl2", "space_group": "R-3m", "property": "relaxed structure and formation energy", "method": {"name": "r²SCAN", "program": "dft", "known_error": "On oxides and halides in our tests, it missed measured formation enthalpies by 0.07 eV per atom and volumes by 1% on average. Its competing phases and elements may have used any of our builds. Put on one zero, their energies agreed within 0.13 meV per atom in nine of ten, but about one magnetic run in fifty ended in another state."}, "notes": ["A learned potential took the relaxation's first steps, and DFT finished it. No distortion of lower symmetry was looked for, except any that an order of spins or orbitals brings, so the crystal may be unstable against one.", "The hull is built from a list of measured and predicted phases of these elements, in the same method. Most of those were relaxed by a learned potential and then loosely by DFT, which in a few left the potential's cell as it was.", "In our tests the cohesive energies of 22 transition metals missed by 0.4 eV per atom on average, and a compound carries its elements' errors in proportion.", "The formation energy leaves out zero-point energy, which matters with so much hydrogen.", "Its gap is called direct or indirect in the zone of the magnetic cell, which is twice as large as the crystal's primitive cell and folds its bands.", "r²SCAN can choose the wrong magnetic order, or give one to a crystal that really has none."], "caution": "Some of these results are doubtful; see the notes after them.", "structure": {"cell": {"a": 6.869, "c": 13.799}, "sites": [["Cu", "9d", 0.5, 0, 0.5], ["Mg", "3a", 0, 0, 0], ["O", "18h", 0.1261, 0.8739, 0.1054], ["H", "18h", 0.1312, 0.8688, 0.5876], ["Cl", "6c", 0, 0, 0.311]], "relaxed_in": "r²SCAN", "before_relaxation": {"source": "a calculated one from the Open Quantum Materials Database", "space_group": "R-3m", "cell": {"a": 6.907, "c": 13.371}, "sites": [["Cu", "9d", 0.5, 0, 0.5], ["Mg", "3a", 0, 0, 0], ["O", "18h", 0.1259, 0.8741, 0.1074], ["H", "18h", 0.1305, 0.8695, 0.5877], ["Cl", "6c", 0, 0, 0.3183]]}}, "values": {"formation_energy_eV_per_atom": -1.198, "energy_above_hull_meV_per_atom": 0, "cohesive_energy_eV_per_atom": 3.81, "band_gap_eV": 1.46, "gap_is_direct": false, "least_direct_gap_eV": 1.48, "density_g_per_cm3": 3.43, "volume_Å3_per_atom": 10.44, "magnetic_order": "antiferromagnetic", "kind_of_order_is_decided_in_this_method": true, "net_moment_μB_per_formula_unit": 0.0, "dimensions_of_bonding": 3, "is_polar": false, "nearest_neighbours_Å": {"O–H": 0.98, "Cu–O": 1.98, "Mg–O": 2.09, "H–Cl": 2.1}, "neighbours": {"Cu": "4 O at 1.98 Å and 2 Cl at 2.81 Å [CuO₄Cl₂ octahedron, uneven bonds, angles 82 to 98°]", "Mg": "6 O at 2.09 Å [MgO₆ octahedron, angles 77 to 103°]", "O": "1 H at 0.98 Å, 2 Cu at 1.98 Å and 1 Mg at 2.09 Å", "H": "1 O at 0.98 Å, facing 1 Cl at 2.10 Å (O–H···Cl 160°)", "Cl": "3 H at 2.10 Å (bonded to other atoms) and 3 Cu at 2.81 Å"}, "shortest_distances_of_other_pairs_Å": {"Cu–Mg": 3.04, "Cu–Cu": 3.43}, "lowest_mixture_of_other_formulas": [{"formula": "MgCl2·4H2O", "space_group": "Pbcn", "share_of_atoms": 0.5, "formation_energy_eV_per_atom": -1.319, "structure_is_from": "the Materials Project"}, {"formula": "CuO", "space_group": "C2/c", "share_of_atoms": 0.267, "formation_energy_eV_per_atom": -0.771, "structure_is_from": "the Materials Project"}, {"formula": "Cu(OH)Cl", "space_group": "P2_1/c", "share_of_atoms": 0.133, "formation_energy_eV_per_atom": -0.878, "structure_is_from": "the Materials Project"}, {"formula": "Mg2(OH)3Cl", "space_group": "Pnma", "share_of_atoms": 0.1, "formation_energy_eV_per_atom": -1.966, "structure_is_by_analogy": true}], "energy_above_that_mixture_meV_per_atom": -19}, "measured": ["Measured on MgCu3H6Cl2O6 (P-3m1): volume 10.88 Å³/atom (293 K, diffraction)."], "notes_on_the_results": {"notes": ["Through its 4 O and 2 Cl, Cu shares edges with 4 Cu and 2 Mg. Through its 6 O, Mg shares edges with 6 Cu.", "The formation energy is relative to fcc Cu, hcp Mg, O₂ molecules, H₂ molecules and Cl₂ molecules.", "Another structure of this formula, a measured one (COD 2102738) in space group P-3m1, lies 3 meV per atom below the crystal, which counts as a tie, and its volume is about 4% larger.", "A non-collinear magnetic order, of which none was calculated, is likely to be lower.", "In its magnetic order, a distortion strains the crystal by up to 0.3% and shifts atoms by up to 0.02 Å, which is averaged out in the structure that is given.", "Without a U, the gap in r²SCAN of a compound with moments on an open d shell can be several times too narrow."]}, "run_times": {"relaxation_and_ground_state": ["The learned potential PET-MAD, first guess at the structure, which DFT may not use (18 atoms): 15 s on 4 vCPUs (AMD EPYC).", "r²SCAN single point, 3 runs (18 atoms): from 16 s (4×4×4 k-mesh, spin-polarised) to 24 s (5×5×5 k-mesh, spin-polarised, light settings) on 4 vCPUs (Intel Xeon), summing to 56 s.", "r²SCAN single point, 9 runs (spin-polarised): from 9 s (18 atoms, 5×5×5 k-mesh, light settings) to 36 s (36 atoms, 108 k-points, light settings) on 16 vCPUs, summing to 2.8 min.", "r²SCAN relaxation, 5 runs (spin-polarised): from 9 s (18 atoms, 48 k-points, 2 steps) to 29 s (36 atoms, 30 k-points, 6 steps) on 16 vCPUs (Intel Xeon), summing to 76 s.", "r²SCAN single point with band energies, 2 runs (36 atoms, 108 k-points, spin-polarised): 31 s (bands at 39 k-points) and 76 s (bands at 79 k-points) on 16 vCPUs.", "Together these used 99 vCPU-minutes."]}}